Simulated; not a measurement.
{"formula": "NaLiZnP2O7", "space_group": "C222_1", "property": "band gap", "method": {"name": "HSE06, without phonons or spin–orbit coupling, but for the values that name the coupling", "program": "dft"}, "structure": {"cell": {"a": 7.617, "b": 12.421, "c": 6.238}, "sites": [["Na", "4a", 0.2553, 0, 0], ["Li", "4b", 0, 0.213, 0.25], ["Zn", "4b", 0, 0.7842, 0.25], ["P", "8c", 0.1942, 0.3837, 0.9954], ["O", "4a", 0.5942, 0, 0], ["O", "8c", 0.0403, 0.3042, 0.0031], ["O", "8c", 0.2015, 0.1235, 0.292], ["O", "8c", 0.1985, 0.1202, 0.7019]], "relaxed_in": "r²SCAN", "starting_structure": "a calculated one from the Materials Project"}, "values": {"band_gap_eV": 6.39, "gap_type": "direct", "valence_top_at": "Γ", "conduction_bottom_at": "Γ", "least_direct_gap_eV": 6.39, "band_gap_with_spin_orbit_eV": 6.39}, "ground_state": {"method": "r²SCAN", "program": "dft", "energy_above_hull_meV_per_atom": 0, "band_gap_eV": 5.11, "magnetic_order": "none"}, "notes_on_the_results": {"notes": ["Spin–orbit coupling doesn't change the gap in r²SCAN on this structure, and so is taken not to change HSE06's."], "on_the_method": {"known_error": "In our tests on 19 crystals other than halides to which it gave over 6 eV, HSE06 missed the measured gap, mostly an edge of absorption, by 0.65 eV on average, and was usually too narrow."}}, "run_times": {"this_property": ["HSE06 single point with band energies (24 atoms, 3×3×3 k-mesh, bands at 5 k-points): 21 s on 16 vCPUs (AMD EPYC).", "r²SCAN+SOC single point with band energies (24 atoms, 36 k-points, with a search for the band edges over many further k-points): 50 s on 16 vCPUs (AMD EPYC).", "Together these used 19 vCPU-minutes.", "Of these, the runs added for a study of the band edges with spin–orbit coupling (methods run: r²SCAN+SOC) used 13 vCPU-minutes.", "A calculation may also rest on runs that weren't added for it."]}}